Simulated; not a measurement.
{"formula": "WCr2Ga", "space_group": "P4/mmm", "property": "magnetic ground state among collinear orders", "method": {"name": "r²SCAN", "program": "dft", "known_error": "On metals of V to Ni other than oxides and halides in our tests, it told rightly whether a magnet has a net moment or is an antiferromagnet in 82 of 96, made strong magnets' net moments 14% too large on average, and gave moments to 13 of 22 that have no magnetic order. Its competing phases and elements may have used any of our builds. Put on one zero, their energies agreed within 0.13 meV per atom in nine of ten, but about one magnetic run in fifty ended in another state."}, "notes": ["The moments are spins alone, and a site's is that within a sphere whose radius is about 0.4 of its atom's shortest bond.", "The values with spin–orbit coupling rest on a further run, with no atom moved and the spins started along c. All the others leave it out.", "Moments that are too large can reverse the polarisation's sign, as they do in iron.", "r²SCAN puts the magnetic metals Cr, Fe and Co too low in energy beside many of their compounds, so one that has been made can seem unstable, most of all where that element is among its competing phases.", "In our tests r²SCAN made most magnetic metals' net moments too large, a few by over half. A weak moment can be several times too large, and even a large one may not be real.", "The magnetic orders were compared without spin–orbit coupling, which is strong on W, and can change which is lowest."], "caution": "Some of these results are doubtful; see the notes after them.", "structure": {"cell": {"a": 3.072, "c": 5.823}, "sites": [["W", "1a", 0, 0, 0], ["Cr", "2h", 0.5, 0.5, 0.2459], ["Ga", "1b", 0, 0, 0.5]], "relaxed_in": "r²SCAN", "starting_structure": "a calculated one from the Alexandria database"}, "values": {"magnetic_order": "ferrimagnetic", "kind_of_order_is_decided_in_this_method": true, "net_moment_μB_per_formula_unit": 2.87, "magnetisation_T": 0.61, "site_moments_μB": {"W": -0.71, "Cr": 1.86, "Ga": -0.08}, "spin_polarisation_at_fermi_level_percent": -60, "with_spin_orbit": {"sizes_of_spin_moments_μB": {"W": 0.7, "Cr": 1.86}, "net_spin_moment_μB_per_formula_unit": 2.88}, "without_it_on_the_same_k_points": {"sizes_of_spin_moments_μB": {"W": 0.71, "Cr": 1.86}, "net_spin_moment_μB_per_formula_unit": 2.87}, "list_of_orders": [{"order": "the ground state's order (spins opposed in all of the Cr–W pairs at 2.60 Å, none of the Cr–Cr pairs at 2.86 Å, none at 2.96 Å and none at 3.07 Å)", "energy_meV_per_magnetic_atom": 0}, {"order": "spins opposed in all of the Cr–W pairs at 2.60 Å, none of the Cr–Cr pairs at 2.86 Å, all at 2.96 Å and none at 3.07 Å", "energy_meV_per_magnetic_atom": 111}, {"order": "spins opposed in none of the Cr–Cr pairs at 2.86 Å, all at 2.96 Å and all at 3.07 Å (no moment on W)", "energy_meV_per_magnetic_atom": 201}]}, "ground_state": {"method": "r²SCAN", "program": "dft", "energy_above_hull_meV_per_atom": 121}, "notes_on_the_results": {"notes": ["By their coarse meshes of k-points, the list's energies can be several meV off.", "The polarisation is averaged over about 0.1 eV, and is negative since it favours the minority spin.", "Another structure of this formula, one built by analogy in space group Fm-3m, lies 14 meV per atom below the crystal.", "This is the lowest state found from 19 collinear starts. The list's distances and energies, per Cr, are from rougher runs with fewer k-points, on the structure relaxed from parallel spins. Some spins of a parallel start turned over by themselves, so there is no relaxed parallel state to compare with. The list leaves out further states, from +213 up."]}}